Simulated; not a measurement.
{"material": "amorphous Y₀.₈Ti₀.₂O₁.₆ on InAlAs₂", "family": "amorphous insulators on silicon, germanium and other cubic channels", "design": {"channel": "InAlAs2", "host": "Y", "guest": "Ti", "share": 0.2, "nitrogen": 0}, "what": "one periodic stack of amorphous Y₀.₈Ti₀.₂O₁.₆ and InAlAs₂(001), with two interfaces", "formula": "Al24In24Ti11Y44As40O100", "method": "A stack is periodic, with two abrupt interfaces on InAlAs₂(001), and has no native oxide, interlayer, hydrogen or fixed charge. Both of the channel's faces end in Al and In. The insulator has just enough extra anions to take the electrons of the faces' cut bonds. The channel is an unstrained, ordered cell of eight atoms, and not a random alloy. The insulator was melted and quenched between the faces by the learned potential PET-MAD, with every mass set to 25 u, under restraints that keep the channel whole, its back bonds free of anions, the anions apart and the film unpolarised. Then r²SCAN relaxed it for up to about eight steps at one k-point, with the channel's inner planes held, and lined up the two sides by the potentials at their atoms. The insulator's edges are medians over 6 cells of the glass alone, which PET-MAD quenched and r²SCAN relaxed. They are from PBE0 with 1/ε∞ of exact exchange, in one snapshot of PET-MAD's zero-point and 300 K vibrations. The channel's edges are HSE06's at r²SCAN's lattice, with the valence edge raised as spin–orbit coupling raises r²SCAN's. The code is our DFT code, but for the channel's lattice and spin–orbit shift and the glass's ε∞, which are VASP's.", "check_against_measurements": {"summary": "This method failed its check, against internal photoemission from one group on 12 channels and photoemission from seven groups on silicon. Between channels, a change in the insulator's conduction edge over the channel's valence edge was 0.68 eV off (root mean square), where 0.5 was allowed and predicting no change gives 0.70. A change of insulator was 0.69 eV off for electrons, against 0.64, and 0.87 for holes, against 0.92. Without silica, both were about twice as far off as predicting no change. Against internal photoemission, the conduction edges of insulators other than silica lay 0.5 eV too low on silicon, on average, and 0.5 eV too high on germanium. Barriers for holes were 0.7 eV too high on average, and Al₂O₃'s and HfO₂'s on silicon 0.9 to 2.3 eV too high. Nine of the alloy channels weren't compared, SiGe among them. The channel's gap, which the barrier for electrons subtracts, is unchecked, as are the density, the permittivity and the bonds.", "properties": {}}, "caveats": ["The potential feels no long-range field, and it sets where the ions near the interface end up, and so the interface's dipole. Melting eight pairs again in r²SCAN moved their mean barriers by up to 0.7 eV, and the standard errors leave that out.", "A stack has a gap if r²SCAN gives it over 0.3 eV at its one k-point. The others are averaged in, and the mean is unsound if they are the majority.", "By our own rule, a cell is partly crystallised if its cations' strongest Bragg peak is over half a perfect crystal's. Glassy ones have 0.15 to 0.4 of it, and some lie between.", "The hybrid's gaps of these glasses can miss those of real films by about 2 eV either way. Silica's is 9.9 eV against a measured 8.9 (Afanas'ev and Stesmans, 2000)."], "this_stack": {"electron_barrier_ev": 1.786, "hole_barrier_ev": 2.36, "r2scan_gap_at_one_k_point_ev": 2.086}, "mean_of_all_stacks": {"electron_barrier_ev": 1.624, "hole_barrier_ev": 2.523, "percent_with_a_gap": 100.0}, "partly_crystallised": false, "strongest_bragg_peak_of_the_cations": 0.18, "mean_atom_of_the_channel_faces": {"bonds_to_insulator_anions": 2.062, "bonds_to_insulator_cations": 0.062, "bonds_along_the_face": 0.0, "share_with_under_four_bonds": 0.0}, "largest_force_left_ev_angstrom": 0.021, "quench_ps": 13.8, "structure_from_learned_potential": {"lattice_angstrom": [[11.771, 0.0, 0.0], [0.0, 11.771, 0.0], [0.0, 0.0, 33.215]], "sites_fractional": [["Al", 0.9848, 0.9727, 0.4453], ["In", 0.2465, 0.2601, 0.4482], ["Al", 0.02, 0.5422, 0.4524], ["In", 0.2284, 0.7438, 0.4417], ["Al", 0.5232, 0.0464, 0.4577], ["In", 0.7509, 0.2481, 0.4332], ["Al", 0.4704, 0.4658, 0.4376], ["In", 0.7584, 0.7805, 0.4368], ["As", 0.1032, 0.3832, 0.4054], ["As", 0.3827, 0.1275, 0.4055], ["As", 0.1112, 0.8766, 0.3968], ["As", 0.3845, 0.6282, 0.4], ["As", 0.6146, 0.3796, 0.3938], ["As", 0.8969, 0.1192, 0.3992], ["As", 0.5975, 0.8928, 0.4033], ["As", 0.8885, 0.6306, 0.4004], ["Al", 0.004, 0.2543, 0.3561], ["In", 0.2553, 0.0047, 0.3564], ["Al", 0.9992, 0.75, 0.3534], ["In", 0.2447, 0.4956, 0.3565], ["Al", 0.4947, 0.245, 0.3552], ["In", 0.7478, 0.9999, 0.3557], ["Al", 0.5004, 0.7547, 0.3558], ["In", 0.7567, 0.5076, 0.3532], ["As", 0.1142, 0.125, 0.3101], ["As", 0.3858, 0.375, 0.3101], ["As", 0.1142, 0.625, 0.3101], ["As", 0.3858, 0.875, 0.3101], ["As", 0.6142, 0.125, 0.3101], ["As", 0.8858, 0.375, 0.3101], ["As", 0.6142, 0.625, 0.3101], ["As", 0.8858, 0.875, 0.3101], ["Al", 0.0, 0.0, 0.2658], ["In", 0.25, 0.25, 0.2658], ["Al", 0.0, 0.5, 0.2658], ["In", 0.25, 0.75, 0.2658], ["Al", 0.5, 0.0, 0.2658], ["In", 0.75, 0.25, 0.2658], ["Al", 0.5, 0.5, 0.2658], ["In", 0.75, 0.75, 0.2658], ["As", 0.1142, 0.375, 0.2215], ["As", 0.3858, 0.125, 0.2215], ["As", 0.1142, 0.875, 0.2215], ["As", 0.3858, 0.625, 0.2215], ["As", 0.6142, 0.375, 0.2215], ["As", 0.8858, 0.125, 0.2215], ["As", 0.6142, 0.875, 0.2215], ["As", 0.8858, 0.625, 0.2215], ["Al", 0.0, 0.25, 0.1772], ["In", 0.25, 0.0, 0.1772], ["Al", 0.0, 0.75, 0.1772], ["In", 0.25, 0.5, 0.1772], ["Al", 0.5, 0.25, 0.1772], ["In", 0.75, 0.0, 0.1772], ["Al", 0.5, 0.75, 0.1772], ["In", 0.75, 0.5, 0.1772], ["As", 0.1142, 0.125, 0.1329], ["As", 0.3858, 0.375, 0.1329], ["As", 0.1142, 0.625, 0.1329], ["As", 0.3858, 0.875, 0.1329], ["As", 0.6142, 0.125, 0.1329], ["As", 0.8858, 0.375, 0.1329], ["As", 0.6142, 0.625, 0.1329], ["As", 0.8858, 0.875, 0.1329], ["Al", 0.0041, 0.9956, 0.0876], ["In", 0.2519, 0.2499, 0.0861], ["Al", 0.0058, 0.4967, 0.0887], ["In", 0.2549, 0.7457, 0.0878], ["Al", 0.4982, 0.0021, 0.0887], ["In", 0.7497, 0.2511, 0.0872], ["Al", 0.5023, 0.4998, 0.0852], ["In", 0.7503, 0.7493, 0.0882], ["As", 0.1177, 0.3764, 0.0435], ["As", 0.3895, 0.1193, 0.0396], ["As", 0.1155, 0.8638, 0.042], ["As", 0.4001, 0.636, 0.0394], ["As", 0.6103, 0.3674, 0.0367], ["As", 0.8951, 0.1277, 0.0446], ["As", 0.6135, 0.8789, 0.0449], ["As", 0.8897, 0.6237, 0.0454], ["Al", 0.0018, 0.2458, 0.9922], ["In", 0.2798, 0.9576, 0.9996], ["Al", 0.0152, 0.7231, 0.9955], ["In", 0.2397, 0.5258, 0.0026], ["Al", 0.5198, 0.2146, 0.9892], ["In", 0.7328, 0.0259, 0.0053], ["Al", 0.5012, 0.7796, 0.9921], ["In", 0.7837, 0.472, 0.0028], ["Y", 0.7648, 0.5316, 0.7723], ["O", 0.3947, 0.9469, 0.7107], ["O", 0.6368, 0.1394, 0.9704], ["O", 0.3842, 0.4161, 0.7818], ["O", 0.7409, 0.1522, 0.8024], ["O", 0.0504, 0.6258, 0.8918], ["Y", 0.313, 0.3125, 0.7334], ["O", 0.9249, 0.1798, 0.7241], ["O", 0.1277, 0.499, 0.8227], ["Ti", 0.9436, 0.2837, 0.6826], ["O", 0.3675, 0.3856, 0.4613], ["O", 0.4682, 0.3691, 0.7027], ["O", 0.0531, 0.2556, 0.56], ["O", 0.2802, 0.7229, 0.8837], ["O", 0.3423, 0.9639, 0.8654], ["O", 0.8835, 0.4215, 0.8806], ["Y", 0.5004, 0.5268, 0.7472], ["Y", 0.1041, 0.5172, 0.6427], ["O", 0.649, 0.1032, 0.5842], ["O", 0.0207, 0.2034, 0.6452], ["Y", 0.4737, 0.1863, 0.5898], ["Y", 0.0137, 0.8125, 0.7709], ["O", 0.4002, 0.1541, 0.7581], ["Y", 0.7689, 0.7577, 0.9352], ["O", 0.1719, 0.1558, 0.8919], ["O", 0.9038, 0.4157, 0.7924], ["O", 0.6201, 0.6666, 0.7819], ["O", 0.9156, 0.8877, 0.7229], ["Y", 0.1732, 0.1102, 0.6367], ["Y", 0.4844, 0.3832, 0.8373], ["Y", 0.0666, 0.5, 0.7564], ["O", 0.7457, 0.0061, 0.5178], ["O", 0.2246, 0.4277, 0.546], ["Y", 0.8554, 0.6567, 0.5842], ["Y", 0.0774, 0.1522, 0.757], ["O", 0.8164, 0.0047, 0.6583], ["Y", 0.8433, 0.2758, 0.8337], ["Y", 0.1124, 0.7989, 0.9042], ["O", 0.5897, 0.7516, 0.9516], ["O", 0.0035, 0.9839, 0.8991], ["O", 0.6894, 0.4927, 0.6299], ["O", 0.1152, 0.3894, 0.9016], ["O", 0.0991, 0.9296, 0.6358], ["O", 0.2463, 0.7858, 0.574], ["O", 0.1001, 0.6135, 0.9769], ["O", 0.9293, 0.5071, 0.4913], ["Ti", 0.3073, 0.0315, 0.7417], ["O", 0.759, 0.5783, 0.8388], ["O", 0.4548, 0.594, 0.6863], ["O", 0.5388, 0.5196, 0.4808], ["Y", 0.9535, 0.5587, 0.8399], ["O", 0.4765, 0.5208, 0.5855], ["O", 0.0381, 0.0146, 0.492], ["O", 0.9482, 0.0539, 0.5666], ["Y", 0.989, 0.4846, 0.9341], ["Y", 0.693, 0.1848, 0.5228], ["O", 0.664, 0.1841, 0.7151], ["O", 0.8899, 0.871, 0.4621], ["Y", 0.8288, 0.1332, 0.6125], ["O", 0.6622, 0.9578, 0.7704], ["Y", 0.6239, 0.9254, 0.5565], ["Y", 0.3064, 0.7959, 0.821], ["O", 0.7911, 0.3197, 0.4901], ["O", 0.5899, 0.8174, 0.6939], ["O", 0.3848, 0.9518, 0.789], ["Y", 0.6426, 0.6551, 0.6643], ["Y", 0.7411, 0.9808, 0.829], ["O", 0.9211, 0.9512, 0.8105], ["O", 0.2339, 0.1344, 0.8149], ["Ti", 0.4043, 0.6609, 0.5824], ["O", 0.7938, 0.1192, 0.8829], ["Y", 0.9265, 0.3877, 0.5437], ["Y", 0.3378, 0.9285, 0.5395], ["O", 0.3201, 0.3734, 0.8683], ["O", 0.2917, 0.478, 0.9458], ["O", 0.135, 0.6751, 0.7452], ["Y", 0.7857, 0.0389, 0.7234], ["Y", 0.3994, 0.4572, 0.6465], ["Ti", 0.6167, 0.6766, 0.8384], ["O", 0.2719, 0.592, 0.6121], ["O", 0.7556, 0.511, 0.5516], ["O", 0.1294, 0.6232, 0.4739], ["O", 0.1431, 0.2042, 0.9717], ["O", 0.8172, 0.7098, 0.6453], ["Y", 0.9247, 0.8527, 0.6612], ["Y", 0.284, 0.6709, 0.7079], ["Y", 0.4603, 0.8826, 0.6519], ["Y", 0.1495, 0.625, 0.5436], ["O", 0.2417, 0.4778, 0.69], ["O", 0.9512, 0.1407, 0.9526], ["Ti", 0.1759, 0.7986, 0.6248], ["Y", 0.2306, 0.5417, 0.8848], ["O", 0.3556, 0.616, 0.528], ["Y", 0.8977, 0.8987, 0.5296], ["Y", 0.7108, 0.4818, 0.8923], ["O", 0.2784, 0.2549, 0.6125], ["Ti", 0.1085, 0.0899, 0.9338], ["O", 0.0755, 0.6995, 0.6486], ["O", 0.3695, 0.2488, 0.5398], ["O", 0.6211, 0.1548, 0.4612], ["O", 0.5506, 0.3227, 0.6251], ["O", 0.4803, 0.1816, 0.8392], ["Y", 0.0793, 0.0198, 0.8381], ["Y", 0.731, 0.5179, 0.4876], ["Y", 0.6488, 0.3495, 0.6818], ["O", 0.9983, 0.4297, 0.692], ["Y", 0.594, 0.1616, 0.9005], ["O", 0.3845, 0.704, 0.7619], ["Y", 0.4813, 0.7119, 0.4897], ["O", 0.6483, 0.3215, 0.8732], ["Y", 0.1588, 0.3129, 0.8361], ["O", 0.6782, 0.6975, 0.484], ["O", 0.7026, 0.7733, 0.8734], ["Y", 0.5867, 0.2038, 0.7715], ["O", 0.3278, 0.8276, 0.4827], ["O", 0.9285, 0.6405, 0.7796], ["O", 0.4325, 0.9986, 0.599], ["O", 0.7691, 0.8146, 0.567], ["O", 0.4916, 0.7768, 0.8389], ["O", 0.8117, 0.2811, 0.6576], ["O", 0.577, 0.3305, 0.5449], ["O", 0.0099, 0.5169, 0.5838], ["O", 0.9555, 0.7801, 0.9522], ["Y", 0.4188, 0.4316, 0.5261], ["Ti", 0.3706, 0.0709, 0.8276], ["Y", 0.4832, 0.8584, 0.8993], ["O", 0.4517, 0.2405, 0.9434], ["O", 0.403, 0.8669, 0.968], ["O", 0.917, 0.3647, 0.9791], ["O", 0.2221, 0.1378, 0.7063], ["O", 0.4914, 0.0037, 0.5066], ["O", 0.4783, 0.7927, 0.5472], ["Ti", 0.8712, 0.0451, 0.9207], ["O", 0.1751, 0.2071, 0.5023], ["O", 0.782, 0.9485, 0.9487], ["O", 0.7927, 0.5638, 0.9458], ["Ti", 0.6659, 0.4034, 0.5859], ["O", 0.6745, 0.5207, 0.714], ["O", 0.7852, 0.2974, 0.5761], ["Ti", 0.0735, 0.1082, 0.5362], ["O", 0.1456, 0.3225, 0.7642], ["O", 0.0008, 0.7431, 0.5541], ["Y", 0.2748, 0.3024, 0.9296], ["O", 0.1215, 0.8355, 0.8367], ["O", 0.5907, 0.9913, 0.8787], ["O", 0.5052, 0.7274, 0.6197], ["O", 0.1944, 0.0616, 0.5659], ["Ti", 0.2245, 0.2804, 0.556], ["O", 0.2913, 0.8049, 0.66], ["O", 0.1832, 0.959, 0.9456], ["O", 0.1579, 0.9758, 0.7625], ["O", 0.0098, 0.1929, 0.8213], ["O", 0.6198, 0.3909, 0.7842], ["Y", 0.5276, 0.8382, 0.7549], ["O", 0.5476, 0.5531, 0.863]]}, "structure_after_r2scan": {"lattice_angstrom": [[11.771, 0.0, 0.0], [0.0, 11.771, 0.0], [0.0, 0.0, 33.215]], "sites_fractional": [["Al", 0.9834, 0.9681, 0.4454], ["In", 0.2441, 0.2583, 0.4491], ["Al", 0.0159, 0.5406, 0.4525], ["In", 0.2273, 0.7392, 0.442], ["Al", 0.5215, 0.0428, 0.4583], ["In", 0.7473, 0.2459, 0.4341], ["Al", 0.4678, 0.4636, 0.4384], ["In", 0.7553, 0.777, 0.4378], ["As", 0.1011, 0.3812, 0.4057], ["As", 0.3819, 0.1271, 0.4061], ["As", 0.1113, 0.8739, 0.3971], ["As", 0.3838, 0.6258, 0.4001], ["As", 0.6127, 0.3778, 0.3945], ["As", 0.8957, 0.1189, 0.4002], ["As", 0.5968, 0.8912, 0.4034], ["As", 0.8866, 0.6301, 0.4004], ["Al", 0.0025, 0.2531, 0.3562], ["In", 0.2548, 0.0037, 0.3568], ["Al", 0.9983, 0.7492, 0.3536], ["In", 0.2431, 0.4939, 0.3569], ["Al", 0.4937, 0.2439, 0.3554], ["In", 0.7476, 0.9995, 0.3562], ["Al", 0.4999, 0.7533, 0.3561], ["In", 0.755, 0.5056, 0.3537], ["As", 0.1142, 0.125, 0.3101], ["As", 0.3858, 0.375, 0.3101], ["As", 0.1142, 0.625, 0.3101], ["As", 0.3858, 0.875, 0.3101], ["As", 0.6142, 0.125, 0.3101], ["As", 0.8858, 0.375, 0.3101], ["As", 0.6142, 0.625, 0.3101], ["As", 0.8858, 0.875, 0.3101], ["Al", 0.0, 0.0, 0.2658], ["In", 0.25, 0.25, 0.2658], ["Al", 0.0, 0.5, 0.2658], ["In", 0.25, 0.75, 0.2658], ["Al", 0.5, 0.0, 0.2658], ["In", 0.75, 0.25, 0.2658], ["Al", 0.5, 0.5, 0.2658], ["In", 0.75, 0.75, 0.2658], ["As", 0.1142, 0.375, 0.2215], ["As", 0.3858, 0.125, 0.2215], ["As", 0.1142, 0.875, 0.2215], ["As", 0.3858, 0.625, 0.2215], ["As", 0.6142, 0.375, 0.2215], ["As", 0.8858, 0.125, 0.2215], ["As", 0.6142, 0.875, 0.2215], ["As", 0.8858, 0.625, 0.2215], ["Al", 0.0, 0.25, 0.1772], ["In", 0.25, 0.0, 0.1772], ["Al", 0.0, 0.75, 0.1772], ["In", 0.25, 0.5, 0.1772], ["Al", 0.5, 0.25, 0.1772], ["In", 0.75, 0.0, 0.1772], ["Al", 0.5, 0.75, 0.1772], ["In", 0.75, 0.5, 0.1772], ["As", 0.1142, 0.125, 0.1329], ["As", 0.3858, 0.375, 0.1329], ["As", 0.1142, 0.625, 0.1329], ["As", 0.3858, 0.875, 0.1329], ["As", 0.6142, 0.125, 0.1329], ["As", 0.8858, 0.375, 0.1329], ["As", 0.6142, 0.625, 0.1329], ["As", 0.8858, 0.875, 0.1329], ["Al", 0.0037, 0.9952, 0.0876], ["In", 0.2517, 0.2494, 0.0862], ["Al", 0.0059, 0.4962, 0.0884], ["In", 0.2543, 0.7458, 0.0876], ["Al", 0.4985, 0.0009, 0.0882], ["In", 0.7496, 0.2505, 0.087], ["Al", 0.5018, 0.4992, 0.0851], ["In", 0.7504, 0.7491, 0.0885], ["As", 0.1156, 0.3734, 0.043], ["As", 0.3871, 0.1173, 0.0396], ["As", 0.1112, 0.8615, 0.0418], ["As", 0.3987, 0.6343, 0.0392], ["As", 0.6083, 0.365, 0.0364], ["As", 0.8941, 0.1259, 0.0444], ["As", 0.6128, 0.8756, 0.0445], ["As", 0.888, 0.6225, 0.0453], ["Al", 0.998, 0.2419, 0.9918], ["In", 0.2759, 0.9554, 1.0], ["Al", 0.0119, 0.7198, 0.9951], ["In", 0.237, 0.5242, 0.0021], ["Al", 0.5172, 0.2109, 0.9893], ["In", 0.7317, 0.0237, 0.0052], ["Al", 0.4993, 0.7774, 0.9919], ["In", 0.7822, 0.4698, 0.0028], ["Y", 0.7587, 0.5242, 0.7728], ["O", 0.384, 0.9362, 0.7118], ["O", 0.6344, 0.1364, 0.9706], ["O", 0.3793, 0.4081, 0.7826], ["O", 0.7351, 0.1421, 0.802], ["O", 0.0465, 0.6201, 0.8913], ["Y", 0.3066, 0.3055, 0.734], ["O", 0.9166, 0.1745, 0.7251], ["O", 0.122, 0.4914, 0.8229], ["Ti", 0.9357, 0.2754, 0.6829], ["O", 0.3646, 0.3835, 0.4619], ["O", 0.4607, 0.3632, 0.7034], ["O", 0.0494, 0.2511, 0.561], ["O", 0.2772, 0.7182, 0.8845], ["O", 0.3321, 0.9573, 0.8657], ["O", 0.8789, 0.4146, 0.8808], ["Y", 0.4942, 0.5197, 0.7479], ["Y", 0.0984, 0.511, 0.6429], ["O", 0.6449, 0.0955, 0.584], ["O", 0.0105, 0.1918, 0.6457], ["Y", 0.4697, 0.1792, 0.5896], ["Y", 0.0065, 0.8043, 0.772], ["O", 0.3937, 0.1465, 0.7579], ["Y", 0.7639, 0.7546, 0.9338], ["O", 0.1678, 0.1516, 0.8921], ["O", 0.8975, 0.4078, 0.7925], ["O", 0.6131, 0.6588, 0.7824], ["O", 0.9103, 0.8821, 0.724], ["Y", 0.1666, 0.1048, 0.6371], ["Y", 0.4797, 0.3764, 0.8383], ["Y", 0.0611, 0.493, 0.7563], ["O", 0.7397, 0.9975, 0.517], ["O", 0.2182, 0.4249, 0.5457], ["Y", 0.853, 0.6521, 0.5852], ["Y", 0.0701, 0.1466, 0.7574], ["O", 0.8107, 0.9992, 0.6597], ["Y", 0.8365, 0.2673, 0.8334], ["Y", 0.1081, 0.7923, 0.9044], ["O", 0.5847, 0.7492, 0.9504], ["O", 0.0002, 0.9786, 0.8993], ["O", 0.6788, 0.4843, 0.6312], ["O", 0.1113, 0.3855, 0.9023], ["O", 0.0905, 0.9249, 0.6363], ["O", 0.2414, 0.7789, 0.5747], ["O", 0.099, 0.6124, 0.9762], ["O", 0.9268, 0.5039, 0.4918], ["Ti", 0.2992, 0.0243, 0.7427], ["O", 0.7532, 0.5705, 0.839], ["O", 0.4475, 0.5877, 0.6873], ["O", 0.5357, 0.5153, 0.482], ["Y", 0.948, 0.551, 0.8398], ["O", 0.4687, 0.5147, 0.5865], ["O", 0.037, 0.0087, 0.4923], ["O", 0.9411, 0.0518, 0.5657], ["Y", 0.9841, 0.4811, 0.9339], ["Y", 0.692, 0.1777, 0.5236], ["O", 0.6542, 0.1743, 0.7158], ["O", 0.8887, 0.8663, 0.4623], ["Y", 0.8248, 0.126, 0.6135], ["O", 0.657, 0.9469, 0.7715], ["Y", 0.621, 0.9186, 0.5569], ["Y", 0.3008, 0.7881, 0.8211], ["O", 0.7875, 0.3166, 0.4911], ["O", 0.5814, 0.8099, 0.6949], ["O", 0.3782, 0.945, 0.7898], ["Y", 0.6353, 0.648, 0.6651], ["Y", 0.7343, 0.9688, 0.8303], ["O", 0.9146, 0.9415, 0.812], ["O", 0.2291, 0.1286, 0.8152], ["Ti", 0.3968, 0.6546, 0.5835], ["O", 0.7871, 0.1107, 0.8825], ["Y", 0.9221, 0.3823, 0.5439], ["Y", 0.3343, 0.9225, 0.5405], ["O", 0.3148, 0.3668, 0.8688], ["O", 0.2894, 0.4738, 0.9456], ["O", 0.1282, 0.6691, 0.7455], ["Y", 0.7784, 0.0319, 0.7253], ["Y", 0.3923, 0.4505, 0.6472], ["Ti", 0.6126, 0.6712, 0.8386], ["O", 0.2653, 0.5828, 0.6128], ["O", 0.7523, 0.5047, 0.5531], ["O", 0.1259, 0.6209, 0.474], ["O", 0.1383, 0.1992, 0.9719], ["O", 0.8092, 0.7039, 0.6461], ["Y", 0.9169, 0.8468, 0.6621], ["Y", 0.2781, 0.665, 0.7085], ["Y", 0.4521, 0.8761, 0.6529], ["Y", 0.1443, 0.6192, 0.5435], ["O", 0.2344, 0.4743, 0.6915], ["O", 0.947, 0.1378, 0.9521], ["Ti", 0.167, 0.794, 0.6248], ["Y", 0.2263, 0.5355, 0.8849], ["O", 0.351, 0.6107, 0.529], ["Y", 0.8943, 0.894, 0.5298], ["Y", 0.7056, 0.4745, 0.8926], ["O", 0.2676, 0.2538, 0.6135], ["Ti", 0.1046, 0.0844, 0.9338], ["O", 0.0658, 0.6934, 0.6471], ["O", 0.3628, 0.2449, 0.5408], ["O", 0.6191, 0.1515, 0.4622], ["O", 0.5436, 0.3134, 0.626], ["O", 0.4755, 0.175, 0.839], ["Y", 0.0752, 0.0115, 0.8379], ["Y", 0.7279, 0.5142, 0.489], ["Y", 0.6405, 0.341, 0.6828], ["O", 0.9939, 0.4198, 0.6919], ["Y", 0.5893, 0.1538, 0.9009], ["O", 0.3774, 0.6968, 0.7632], ["Y", 0.4775, 0.7069, 0.4911], ["O", 0.6439, 0.314, 0.8735], ["Y", 0.1528, 0.3061, 0.8368], ["O", 0.6758, 0.6942, 0.4852], ["O", 0.7045, 0.7714, 0.871], ["Y", 0.58, 0.1964, 0.7728], ["O", 0.3249, 0.8213, 0.4839], ["O", 0.9227, 0.6321, 0.7797], ["O", 0.4254, 0.9928, 0.6001], ["O", 0.7678, 0.8117, 0.5687], ["O", 0.4871, 0.7712, 0.8393], ["O", 0.8033, 0.2736, 0.6583], ["O", 0.5729, 0.3223, 0.5463], ["O", 0.0046, 0.5114, 0.5841], ["O", 0.9508, 0.774, 0.9516], ["Y", 0.4137, 0.4259, 0.527], ["Ti", 0.3644, 0.0642, 0.8283], ["Y", 0.4696, 0.8517, 0.9001], ["O", 0.4472, 0.2339, 0.9436], ["O", 0.399, 0.8642, 0.9687], ["O", 0.9135, 0.3612, 0.9791], ["O", 0.2144, 0.1312, 0.7069], ["O", 0.4873, 0.9999, 0.5071], ["O", 0.4745, 0.7884, 0.5483], ["Ti", 0.8681, 0.0406, 0.9205], ["O", 0.1686, 0.2055, 0.5027], ["O", 0.7799, 0.9443, 0.9489], ["O", 0.7883, 0.5603, 0.9452], ["Ti", 0.6624, 0.3956, 0.5868], ["O", 0.6671, 0.5133, 0.7147], ["O", 0.782, 0.2908, 0.577], ["Ti", 0.0702, 0.1034, 0.5362], ["O", 0.1396, 0.3157, 0.7648], ["O", 0.9966, 0.7382, 0.5544], ["Y", 0.2705, 0.2979, 0.9302], ["O", 0.1164, 0.8266, 0.8366], ["O", 0.5806, 0.9833, 0.88], ["O", 0.4974, 0.7218, 0.6207], ["O", 0.1894, 0.0554, 0.5665], ["Ti", 0.2172, 0.2782, 0.557], ["O", 0.2822, 0.7971, 0.6601], ["O", 0.1794, 0.9542, 0.9458], ["O", 0.1499, 0.9716, 0.7641], ["O", 0.0038, 0.1847, 0.8217], ["O", 0.6146, 0.3825, 0.7849], ["Y", 0.5205, 0.8308, 0.7559], ["O", 0.5433, 0.547, 0.8633]]}, "definitions": "The barrier for holes is the channel's valence edge less the insulator's, and that for electrons is the insulator's conduction edge less the channel's. By our own rule, the glass's valence edge passes over one filled level for every 20 anions, which in oxides usually puts it 0.2 to 0.7 eV under the highest, and with nitrogen can put it further. Its conduction edge passes over up to as many empty levels that are spread over fewer than ten atoms.", "run_times": ["r²SCAN and HSE06 on the channel's crystal in our DFT code (8 atoms): 322 s on 16 vCPUs (Intel Xeon).", "melt, quench and vibrations of the glass with PET-MAD, 6 runs (104 atoms): 2,164 to 2,673 s each on 4 vCPUs (AMD EPYC).", "r²SCAN relaxation of the glass in our DFT code, 6 runs (104 atoms): 203 to 1,506 s each on 16 vCPUs (AMD EPYC, Intel Xeon).", "levels of the glass in our DFT code, once with HSE06 and twice with dielectric-dependent PBE0, 6 runs (104 atoms): 273 to 730 s each on 16 vCPUs (AMD EPYC, Intel Xeon).", "melt and quench of the insulator on the channel with PET-MAD, 10 runs (243 atoms): 545 to 1,285 s each on 16 vCPUs (AMD EPYC, Intel Xeon).", "r²SCAN relaxation of the stack in our DFT code, 10 runs (243 atoms): 254 to 771 s each on 16 vCPUs (AMD EPYC, Intel Xeon)."]}